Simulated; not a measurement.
{"formula": "Y3BiO7", "space_group": "P-1", "property": "relaxed structure and formation energy", "method": {"name": "r²SCAN", "program": "dft", "known_error": "On oxides and halides in our tests, it missed measured formation enthalpies by 0.07 eV per atom and volumes by 1% on average. Its competing phases and elements may have used any of our builds. Put on one zero, their energies agreed within 0.13 meV per atom in nine of ten, but about one magnetic run in fifty ended in another state."}, "notes": ["A learned potential took the relaxation's first steps, and DFT finished it. No distortion of lower symmetry was looked for, except any that an order of spins or orbitals brings, so the crystal may be unstable against one.", "The values with spin–orbit coupling rest on a further run, with no atom moved. All the others leave it out. In our tests on four compounds of Pb, formation energies lay 0.12 eV per atom below measured enthalpies on average without the coupling, and 0.03 below with it.", "The hull is built from a list of measured and predicted phases of these elements, in the same method. Most of those were relaxed by a learned potential and then loosely by DFT, which in a few left the potential's cell as it was.", "In our tests the cohesive energies of 22 transition metals missed by 0.4 eV per atom on average, and a compound carries its elements' errors in proportion.", "Without spin–orbit coupling, which lowers free atoms of Tl, Pb, Bi and Po, the cohesive energy is too high.", "A label such as Y1 counts that element's sites, in the structure's order.", "The formation energy is relative to hcp Y (ferromagnetic in r²SCAN, unlike the real metal; the moments lower that metal by about 40 meV per Y atom), rhombohedral Bi and O₂ molecules.", "The gap in r²SCAN is typically 20 to 30% too narrow, by our tests."], "caution": "Some of these results are doubtful; see the notes after them.", "structure": {"cell": {"a": 6.497, "b": 6.488, "c": 7.643, "alpha": 73.1, "beta": 89.69, "gamma": 81.3}, "sites": [["Y", "2i", 0.2651, 0.4768, 0.3869], ["Y", "2i", 0.271, 0.4629, 0.8827], ["Y", "2i", 0.462, 0.9944, 0.2516], ["Bi", "1a", 0, 0, 0], ["Bi", "1b", 0, 0, 0.5], ["O", "2i", 0.0672, 0.6517, 0.6206], ["O", "2i", 0.0741, 0.6708, 0.0366], ["O", "2i", 0.1209, 0.9013, 0.2754], ["O", "2i", 0.2964, 0.0712, 0.5145], ["O", "2i", 0.2996, 0.0759, 0.9517], ["O", "2i", 0.4436, 0.3515, 0.1671], ["O", "2i", 0.4545, 0.3624, 0.6555]], "relaxed_in": "r²SCAN", "before_relaxation": {"source": "a guess, made by putting other elements into another crystal's structure, and relaxing or resizing it with learned potentials", "space_group": "P-1", "cell": {"a": 6.497, "b": 6.499, "c": 7.654, "alpha": 73.09, "beta": 89.71, "gamma": 81.36}, "sites": [["Y", "2i", 0.265, 0.4765, 0.3864], ["Y", "2i", 0.2706, 0.4637, 0.8829], ["Y", "2i", 0.4626, 0.9945, 0.2519], ["Bi", "1a", 0, 0, 0], ["Bi", "1b", 0, 0, 0.5], ["O", "2i", 0.07, 0.6528, 0.6195], ["O", "2i", 0.0761, 0.6705, 0.0393], ["O", "2i", 0.1185, 0.9068, 0.274], ["O", "2i", 0.2962, 0.073, 0.5139], ["O", "2i", 0.2993, 0.0756, 0.9518], ["O", "2i", 0.444, 0.3508, 0.1667], ["O", "2i", 0.4554, 0.362, 0.6561]]}}, "values": {"formation_energy_eV_per_atom": -2.997, "energy_above_hull_meV_per_atom": 0, "cohesive_energy_eV_per_atom": 6.14, "band_gap_eV": 2.09, "gap_is_direct": false, "least_direct_gap_eV": 2.19, "density_g_per_cm3": 6.41, "volume_Å3_per_atom": 13.84, "magnetic_order": "none", "formation_energy_with_spin_orbit_eV_per_atom": -2.955, "band_gap_with_spin_orbit_eV": 2.13, "least_direct_gap_with_spin_orbit_eV": 2.22, "dimensions_of_bonding": 3, "is_polar": false, "nearest_neighbours_Å": {"Bi–O": 2.05, "Y–O": 2.2}, "neighbours": {"Y1": "8 O at 2.21 to 2.81 Å [distorted YO₈ cube]", "Y2": "7 O at 2.29 to 2.53 Å", "Y3": "7 O at 2.20 to 2.42 Å", "Bi1 and Bi2": "6 O at 2.05 to 2.15 Å [BiO₆ octahedron, angles 79 to 101°]", "O1 and O2": "1 Bi at 2.05 to 2.15 Å and 3 Y at 2.29 to 2.81 Å", "O3": "2 Bi at 2.11 and 2.13 Å (129° apart) and 2 Y at 2.38 and 2.66 Å", "O4 and O5": "1 Bi at 2.06 to 2.08 Å and 3 Y at 2.28 to 2.50 Å", "O6": "4 Y at 2.20 to 2.33 Å", "O7": "4 Y at 2.20 to 2.29 Å"}, "shortest_distances_of_other_pairs_Å": {"Y–Bi": 3.54, "Y–Y": 3.56, "Bi–Bi": 3.82}, "lowest_mixture_of_other_formulas": [{"formula": "YBiO4", "space_group": "P2/c", "share_of_atoms": 0.545, "formation_energy_eV_per_atom": -2.207, "structure_is_by_analogy": true}, {"formula": "Y2O3", "space_group": "Ia-3", "share_of_atoms": 0.455, "formation_energy_eV_per_atom": -3.871, "structure_is_from": "the Materials Project"}], "energy_above_that_mixture_meV_per_atom": -33}, "notes_on_the_results": {"notes": ["Through its 8 O, Y1 shares edges with 9 Y and 3 Bi. Through its 7 O, Y2 shares edges with 8 Y and 1 Bi, and corners with 1 Y and 2 Bi. Through its 7 O, Y3 shares edges with 7 Y and 2 Bi, and corners with 1 Y and 2 Bi. Through its 6 O, each Bi shares edges with 6 Y, and corners with 4 Y and 2 Bi (Bi–O–Bi 129°).", "Learned potentials relaxed some other structures of this formula and put them higher, and DFT didn't calculate them, so one may still be lower. The nearest is in space group Cmcm, and is estimated to lie about 15 meV per atom higher.", "The relaxed crystal is itself among the listed phases, one built by analogy with a form of Tb₃SbO₇.", "No moments survive from a start with parallel spins.", "The band gap is indirect, from a point near k = (−0.48, 0.11, 0.36) to Γ. The least direct gap lies at Γ. Here k is in the reciprocal axes of the conventional cell."]}, "run_times": {"relaxation_and_ground_state": ["The learned potential PET-MAD, first guess at the structure, which DFT may not use (22 atoms): 11 s on 4 vCPUs (Intel Xeon).", "r²SCAN single point, 2 runs (22 atoms): 8 s (36 k-points, spin-polarised) and 14 s (144 k-points) on 16 vCPUs (AMD EPYC).", "r²SCAN single point (22 atoms, 3×3×3 k-mesh): 11 s on 4 vCPUs (AMD EPYC).", "r²SCAN relaxation (22 atoms, 36 k-points, 6 steps): 7 s on 16 vCPUs (AMD EPYC).", "r²SCAN single point with band energies, 3 runs (22 atoms, 36 k-points): from 6 s (bands at 22 k-points) to 18 s (bands at 145 k-points) on 16 vCPUs (AMD EPYC), summing to 32 s.", "r²SCAN+SOC single point with band energies (22 atoms, 3×3×3 k-mesh, bands at 15 k-points): 18 s on 16 vCPUs (AMD EPYC).", "Together these used 23 vCPU-minutes."]}}